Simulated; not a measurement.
{"formula": "HfNb2Ge2", "space_group": "P4/mbm", "property": "Bader charges", "method": {"name": "r²SCAN, with Bader's analysis of the density", "program": "our DFT code", "known_error": "In our tests on over 100 crystals, our DFT code's and VASP's mean charges of an element differed by 0.01 e in the median, and by about 0.3 e at most, in perchlorates, where our DFT code's match a calculation with all the electrons."}, "notes": ["A Bader charge is not an oxidation state: in a salt it's usually smaller, and in an alloy it also counts how the atoms share the space.", "Our own script averages the atoms' charges, and gives any maximum of the density on a bond between two like atoms of a non-metal or metalloid to those atoms.", "Electrons between the atoms, as in an electride, count as an atom's unless the density has a maximum there.", "The values leave out spin–orbit coupling."], "structure": {"cell": {"a": 6.971, "c": 3.551}, "sites": [["Hf", "2a", 0, 0, 0], ["Nb", "4h", 0.1686, 0.6686, 0.5], ["Ge", "4g", 0.3696, 0.8696, 0]], "relaxed_in": "r²SCAN", "starting_structure": "a calculated one from the Alexandria database"}, "values": {"mean_charges_e": {"Hf": 1.17, "Nb": 0.67, "Ge": -1.26}, "mean_basin_volumes_Å3": {"Hf": 15.6, "Nb": 16.5, "Ge": 18.8}}, "ground_state": {"method": "r²SCAN", "program": "our DFT code", "energy_above_hull_meV_per_atom": 47, "magnetic_order": "none"}, "run_times": {"this_property": ["Our DFT code, r²SCAN single point with Bader charges (10 atoms, 504 k-points): 37 s on 4 vCPUs (Intel Xeon)."]}}